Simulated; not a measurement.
{"formula": "HgNO2", "space_group": "P2_1/c", "property": "spin–orbit splittings at the band edges", "method": {"name": "r²SCAN with spin–orbit coupling", "program": "dft", "known_error": "In our tests on 11 semiconductors with no atom heavier than tellurium, r²SCAN's split-off energies were typically 5% under the measured ones (in Carrier and Wei, arXiv:cond-mat/0403409), while its gaps are usually too narrow, and its spin splittings have had only one test against measurement (Sakano et al., arXiv:1205.3005)."}, "notes": ["The bands, and so the gap, were made self-consistent with spin–orbit coupling, with no atom moved.", "The crystal has an inversion, which with time reversal keeps every level twofold, so no band's spins are split.", "Coordinates of k are in the reciprocal axes of the conventional cell.", "The remaining notes are on the crystal's structure and ground state.", "In a crystal of molecules, the gap in r²SCAN+rVV10 was typically 35 to 45% narrower than by G₀W₀ in our tests."], "structure": {"cell": {"a": 4.144, "b": 10.736, "c": 6.094, "beta": 108.64}, "sites": [["Hg", "4e", 0.1505, 0.0844, 0.1447], ["N", "4e", 0.3143, 0.711, -0.0022], ["O", "4e", 0.2302, 0.6064, 0.0411], ["O", "4e", 0.3845, 0.2434, 0.3884]], "relaxed_in": "r²SCAN+rVV10", "starting_structure": "a calculated one from the Materials Project"}, "values": {"r²SCAN_gap_without_the_coupling_eV": 2.21, "r²SCAN_gap_with_the_coupling_eV": 2.23, "valence_top_at": "zone-boundary point k = (0.5, 0, 0)", "conduction_bottom_at": "Γ", "valence_spin_splitting_meV": 0, "valence_spin_splitting_coefficient_α_eV_Å": 0, "conduction_spin_splitting_meV": 0, "conduction_spin_splitting_coefficient_α_eV_Å": 0}, "ground_state": {"method": "r²SCAN+rVV10", "program": "dft", "energy_above_hull_meV_per_atom": 147, "magnetic_order": "none"}, "notes_on_the_results": {"notes": ["Without the coupling, neither edge is a threefold level that lies clear of the other bands, so no split-off energy is given."]}, "run_times": {"this_property": ["r²SCAN single point (16 atoms, 40 k-points): 15 s on 4 vCPUs (Intel Xeon).", "r²SCAN single point (16 atoms, 140 k-points): 6 s on 16 vCPUs (AMD EPYC).", "r²SCAN single point with band energies (16 atoms, 40 k-points, bands at 117 k-points): 10 s on 16 vCPUs (AMD EPYC).", "r²SCAN single point with band energies, 2 runs (16 atoms, 40 k-points): 12 s (bands at 10 k-points) and 17 s (bands at 21 k-points) on 4 vCPUs (Intel Xeon).", "r²SCAN+SOC single point with band energies (16 atoms, 40 k-points, with a search for the band edges over many further k-points): 11 s on 16 vCPUs (AMD EPYC).", "Together these used 10 vCPU-minutes."]}}